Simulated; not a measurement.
{"formula": "HfTiRu2", "space_group": "P4/mmm", "property": "orbital make-up of the electronic states", "method": {"name": "r²SCAN, with Löwdin's projections of the states", "program": "our DFT code", "known_error": "In our tests on 61 crystals, our DFT code and VASP agreed within 0.05 eV on a centre and 1 point on a share nine times in ten, but another choice of orbitals often changes a share by 10 to 60% of itself, and typically moves a centre by 0.1 eV, or by 0.3 for an early metal's d and 0.7 for a metal's p."}, "notes": ["Our DFT code projects the states on free atoms' orbitals, made orthogonal by Löwdin's method, and our own script averages over energy, so counts and shares are approximate.", "A shell's centre is the mean energy of the middle 80% of its filled states, over all its element's atoms, and its marks are the means around their 10% and 90% points. Its count includes its share of the bonds, so a formally empty shell has one too.", "Energies are from the Fermi level, and states are counted down to −12 eV, or −17 for Hf 5d and Ti 3d. A shell may have gaps between its marks, so its centre is a mean and needn't be a level. Weight in a distant band can pull a mark far out, and the centre too.", "Densities of states are of both spins, and are converged to about 5%, except beside narrow peaks and in dips. Those at the Fermi level are averaged over about 0.1 eV, so beside a steep edge they take in its tail.", "The rest of the states lies in shells that aren't named, such as most elements' outer s, or in no orbital, as between the atoms. Most metals' empty p shells aren't projected on, so their neighbours' counts and shares take in part of that weight.", "These states are calculated without spin–orbit coupling, which would split Hf 5d."], "structure": {"cell": {"a": 3.151, "c": 6.305}, "sites": [["Hf", "1a", 0, 0, 0], ["Ti", "1b", 0, 0, 0.5], ["Ru", "2h", 0.5, 0.5, 0.2612]], "relaxed_in": "r²SCAN", "starting_structure": "a calculated one from the Materials Project"}, "values": {"filled_shells": {"Hf 5d": {"electrons_per_atom": 2.9, "centre_eV": -3.15, "lower_mark_eV": -4.9, "upper_mark_eV": -1.2}, "Ti 3d": {"electrons_per_atom": 2.7, "centre_eV": -2.73, "lower_mark_eV": -4.5, "upper_mark_eV": -1.0}, "Ru 4d": {"electrons_per_atom": 7.4, "centre_eV": -2.98, "lower_mark_eV": -4.6, "upper_mark_eV": -1.6}}, "states_at_the_fermi_level_per_eV_per_atom": 0.19, "mean_states_per_eV_per_atom_in_ranges_from_the_fermi_level": {"−1.5 to 0 eV": 0.46, "−0.3 to 0 eV": 0.18, "0 to 0.3 eV": 0.22, "0 to 1.5 eV": 1.12}, "shares_at_the_fermi_level_percent": {"Ru 4d": 30, "Ti 3d": 29, "Hf 5d": 20, "the rest": 21}, "states_at_the_fermi_level_per_eV_per_atom_of_its_element": {"Hf 5d": 0.15, "Ti 3d": 0.22, "Ru 4d": 0.12}}, "ground_state": {"method": "r²SCAN", "program": "our DFT code", "energy_above_hull_meV_per_atom": 30, "magnetic_order": "none"}, "notes_on_the_results": {"notes": ["Within 1.5 eV of the Fermi level the density of states, per eV and atom and averaged over about 0.1 eV, is highest (1.95) at +1.25 eV. Within 1.5 eV of the Fermi level it is lowest (0.16) at −0.05 eV."]}, "run_times": {"this_property": ["Our DFT code, r²SCAN single point with density of states (4 atoms, 726 k-points, 4,851-point k-mesh for the density of states): 23 s on 4 vCPUs (AMD EPYC)."]}}